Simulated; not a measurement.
{"formula": "BaAuNpO6", "space_group": "C2", "property": "spin–orbit splittings at the band edges", "method": {"name": "r²SCAN with spin–orbit coupling", "program": "dft", "known_error": "In our tests on 11 semiconductors with no atom heavier than tellurium, r²SCAN's split-off energies were typically 5% under the measured ones (in Carrier and Wei, arXiv:cond-mat/0403409), while its gaps are usually too narrow, and its spin splittings have had only one test against measurement (Sakano et al., arXiv:1205.3005)."}, "notes": ["The bands, and so the gap, were made self-consistent with spin–orbit coupling, with no atom moved.", "Coordinates of k are in the reciprocal axes of the conventional cell.", "The remaining notes are on the crystal's structure and ground state.", "Where empty 5f levels set the gap, that in r²SCAN can be far narrower than a hybrid functional's, and we haven't tested it against measurement.", "With spin–orbit coupling a gap in r²SCAN is usually too narrow, so it needn't be nearer the real one than the gap without."], "caution": "Some of these results are doubtful; see the notes after them.", "values": {"r²SCAN_gap_without_the_coupling_eV": 0.95, "r²SCAN_gap_with_the_coupling_eV": 0.72, "valence_top_at": "near k = (0.12, 0, −0.49)", "conduction_bottom_at": "near k = (0.15, 0.02, 0.17)", "valence_spin_splitting_meV": 98, "valence_spin_splitting_coefficient_α_eV_Å": 0.41, "conduction_spin_splitting_meV": 33}, "structure": {"cell": {"a": 6.091, "b": 9.087, "c": 5.673, "beta": 95.1}, "sites": [["Ba", "2a", 0, 0, 0], ["Au", "2b", 0, 0.704, 0.5], ["Np", "2b", 0, 0.3661, 0.5], ["O", "4c", 0.1182, 0.239, 0.7397], ["O", "4c", 0.1335, 0.5358, 0.7003], ["O", "4c", 0.189, 0.8555, 0.6686]], "relaxed_in": "r²SCAN", "starting_structure": "a calculated one from the Alexandria database"}, "ground_state": {"method": "r²SCAN", "program": "dft", "energy_above_hull_meV_per_atom": 162, "magnetic_order": "none"}, "notes_on_the_results": {"notes": ["r²SCAN's gap with the coupling, 0.72 eV, is well under HSE06's with spin–orbit coupling, 2.24, which can make the spin splittings many times too large.", "Without the coupling, the conduction edge at the zone-boundary point k = (0, 0, 0.5) has three levels within 783 meV. With it, the second pair of levels there lies 834 meV higher than the first, and the third 1.05 eV higher. The closest fit to one threefold level has a split-off energy of 602 meV. That doesn't count as a value, since they may be unrelated f levels of Np.", "Without the coupling, the valence edge isn't a threefold level that lies clear of the other bands, so it gets no split-off energy.", "Spins at the valence edge: the band's two branches lie 98 meV apart. The edge lies 0.131 Å⁻¹ from the zone-boundary point k = (0, 0, 0.5), where time reversal makes them meet, and 27 meV higher than the band there. Near that point they part by 2αk, with a linear coefficient α of 0.41 eV Å roughly along [1 0 0], 0.23 along [0 1 0], and next to nothing at right angles to both. The spins keep mostly to one axis, roughly along [3 0 −1]. Their component along it makes up 99% of their squared length, with each direction of k weighted by its splitting squared. But the spin–orbit field that splits the branches keeps less to one axis than the spins do, since they follow it more fully along some axes than along others. The field's share, which is the largest α² over the sum of α² along α's three principal axes, is 77%, and counts as the overall share. Rashba's pattern makes up 2% of the spins' squared length, with the same weights.", "Spins at the conduction edge: the band's two branches lie 33 meV apart, with their spins along [2 0 1]. The edge is a valley away from the k-points at which time reversal makes them meet, so it has no linear coefficient. Of such points the band comes nearest to the edge at Γ, 11 meV higher, near which its branches part by 2αk, with α of 0.10 eV Å roughly along [3 0 1] and next to nothing across it."]}, "run_times": {"this_property": ["r²SCAN+SOC single point with band energies (9 atoms, 96 k-points, with a search for the band edges over many further k-points): 2.6 min on 16 vCPUs (Intel Xeon)."]}}